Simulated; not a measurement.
{"formula": "BaAgAl", "space_group": "P2_1/c", "property": "Bader charges", "method": {"name": "r²SCAN, with Bader's analysis of the density", "program": "our DFT code", "known_error": "In our tests on over 100 crystals, our DFT code's and VASP's mean charges of an element differed by 0.01 e in the median, and by about 0.3 e at most, in perchlorates, where our DFT code's match a calculation with all the electrons."}, "notes": ["A Bader charge is not an oxidation state: in a salt it's usually smaller, and in an alloy it also counts how the atoms share the space.", "Our own script averages the atoms' charges, and gives any maximum of the density on a bond between two like atoms of a non-metal or metalloid to those atoms.", "Electrons between the atoms, as in an electride, count as an atom's unless the density has a maximum there."], "values": {"mean_charges_e": {"Ba": 1.19, "Ag": -1.43, "Al": 0.24}, "mean_basin_volumes_Å3": {"Ba": 30.1, "Ag": 33.1, "Al": 24.5}}, "structure": {"cell": {"a": 6.769, "b": 6.973, "c": 8.496, "beta": 119.03}, "sites": [["Ba", "4e", 0.203, 0.1412, 0.3902], ["Ag", "4e", 0.3862, 0.6018, 0.3164], ["Al", "4e", 0.264, 0.6349, 0.5697]], "relaxed_in": "r²SCAN", "starting_structure": "a calculated one from the Alexandria database"}, "ground_state": {"method": "r²SCAN", "program": "our DFT code", "energy_above_hull_meV_per_atom": 41, "magnetic_order": "none"}, "run_times": {"this_property": ["Our DFT code, r²SCAN single point with Bader charges (12 atoms, 280 k-points): 19 s on 16 vCPUs (Intel Xeon)."]}}